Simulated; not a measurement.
{"formula": "LiPaPN", "space_group": "P4/nmm", "property": "relaxed structure and formation energy", "method": {"name": "r²SCAN", "program": "dft", "known_error": "On compounds of Pa to Cm in our tests, with or without rVV10, it missed over 50 measured formation enthalpies by 0.07 to 0.08 eV per atom and 147 volumes by 2.2% on average. Its competing phases and elements may have used any of our builds. Put on one zero, their energies agreed within 0.13 meV per atom in nine of ten, but about one magnetic run in fifty ended in another state."}, "notes": ["A learned potential took the relaxation's first steps, and DFT finished it. No distortion of lower symmetry was looked for, except any that an order of spins or orbitals brings, so the crystal may be unstable against one.", "The values with spin–orbit coupling rest on a further run, with no atom moved. All the others leave it out. With Pa to Cm we haven't tested the coupling's effect on the formation energy against measurement, and it can differ much between functionals and between programs.", "The hull is built from a list of measured and predicted phases of these elements, in the same method. Most of those were relaxed by a learned potential and then loosely by DFT, which in a few left the potential's cell as it was.", "In our tests the cohesive energies of Th to Cm missed by up to 1 eV per atom.", "The formation energy is relative to bcc Li, tetragonal Pa, black P (measured enthalpies usually start from red P or else from white P, which lies higher) and N₂ molecules.", "Our list of phases has no other structure of this formula, so none was compared.", "Few compounds of Pa have been made, so a missing competing phase is likelier than usual.", "Protactinium has no stable isotope, so this crystal is radioactive.", "Its two gaps alone don't show whether spin–orbit coupling has inverted the bands."], "caution": "Some of these results are doubtful; see the notes after them.", "values": {"formation_energy_eV_per_atom": -1.514, "energy_above_hull_meV_per_atom": 0, "cohesive_energy_eV_per_atom": 5.55, "band_gap_eV": 0.29, "gap_is_direct": false, "least_direct_gap_eV": 0.33, "density_g_per_cm3": 7.47, "volume_Å3_per_atom": 15.73, "magnetic_order": "none", "formation_energy_with_spin_orbit_eV_per_atom": -1.532, "band_gap_with_spin_orbit_eV": 0.21, "least_direct_gap_with_spin_orbit_eV": 0.29, "dimensions_of_bonding": 3, "is_polar": false, "nearest_neighbours_Å": {"Pa–N": 2.27, "Li–P": 2.51}, "neighbours": {"Li": "4 P at 2.51 Å [LiP₄ tetrahedron, angles 99 to 115°]", "Pa": "4 N at 2.27 Å and 4 P at 3.07 Å [1 more P at 3.91 Å]", "P": "4 Li at 2.51 Å and 4 Pa at 3.07 Å", "N": "4 Pa at 2.27 Å"}, "shortest_distances_of_other_pairs_Å": {"Li–Li": 2.7, "Li–Pa": 3.62, "Pa–Pa": 3.66}, "lowest_mixture_of_other_formulas": [{"formula": "Pa4P3N4", "space_group": "Amm2", "share_of_atoms": 0.458, "formation_energy_eV_per_atom": -1.744, "structure_is_from": "Alexandria"}, {"formula": "Li3P", "space_group": "P6_3/mmc", "share_of_atoms": 0.333, "formation_energy_eV_per_atom": -0.799, "structure_is_from": "the Materials Project"}, {"formula": "Pa2PN2", "space_group": "P-3m1", "share_of_atoms": 0.208, "formation_energy_eV_per_atom": -1.894, "structure_is_by_analogy": true}], "energy_above_that_mixture_meV_per_atom": -54}, "structure": {"origin_choice": 2, "cell": {"a": 3.821, "c": 8.618}, "sites": [["Li", "2a", 0.75, 0.25, 0], ["Pa", "2c", 0.25, 0.25, 0.3572], ["P", "2c", 0.25, 0.25, 0.811], ["N", "2b", 0.75, 0.25, 0.5]], "relaxed_in": "r²SCAN", "before_relaxation": {"source": "a calculated one from the Alexandria database", "space_group": "P4/nmm", "origin_choice": 2, "cell": {"a": 3.828, "c": 8.596}, "sites": [["Li", "2a", 0.75, 0.25, 0], ["Pa", "2c", 0.25, 0.25, 0.3562], ["P", "2c", 0.25, 0.25, 0.8103], ["N", "2b", 0.75, 0.25, 0.5]]}}, "notes_on_the_results": {"notes": ["With a gap as narrow as this crystal's, r²SCAN can put the wrong valley lowest, as it does in Ge.", "Through its 4 P, Li shares edges with 4 Li and 4 Pa, and corners with 4 Li (Li–P–Li 99°) and 8 Pa. Through its 4 P and 4 N, Pa shares faces with 4 Pa, edges with 4 Li and 4 Pa, and corners with 8 Li and 4 Pa.", "The relaxed crystal is itself among the listed phases, one from Alexandria.", "No moments survive from a start with parallel spins.", "The band gap is indirect, from Γ to Z. The least direct gap lies at Γ.", "In r²SCAN, a gap as narrow as this crystal's is often half the real one, or less."]}, "run_times": {"relaxation_and_ground_state": ["The learned potential PET-MAD, first guess at the structure, which DFT may not use (8 atoms): 13 s on 4 vCPUs (Intel Xeon).", "r²SCAN single point, 6 runs (8 atoms): from 5 s (100 k-points, light settings) to 12 s (100 k-points, spin-polarised, light settings) on 4 vCPUs, summing to 53 s.", "r²SCAN relaxation (8 atoms, 144 k-points, 7 steps): 12 s on 4 vCPUs (AMD EPYC).", "r²SCAN single point with band energies, 3 runs (8 atoms, 192 k-points): from 7 s (bands at 6 k-points) to 19 s (bands at 122 k-points) on 4 vCPUs, summing to 33 s.", "r²SCAN+SOC single point with band energies (8 atoms, 100 k-points, bands at 11 k-points): 20 s on 4 vCPUs (Intel Xeon).", "r²SCAN+SOC single point with band energies (8 atoms, 100 k-points, with a search for the band edges over many further k-points): 8 s on 16 vCPUs (AMD EPYC).", "Together these used 11 vCPU-minutes."]}}